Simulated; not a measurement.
{"film": "amorphous In–Ga–Zn oxide (In:Ga:Zn = 1:1:2)", "defect": "one added H", "series": "Added H atoms in amorphous In–Ga–Zn oxide (In:Ga:Zn = 1:1:2), from site to site", "method": "Plane-wave PAW DFT in our DFT code, at the one k-point (¼, ¼, ¼) and at the film's own fixed lattice. r²SCAN found the structures, with the middle of a smooth cutoff at 330 eV in the searches and then at 540 eV. HSE06, DD-PBE0 and HISS are single points at those structures, at 510 eV. DD-PBE0 has 1/ε∞ = 0.28 of exact exchange, by the film's calculated ε∞, and HISS is a double range-separated hybrid. An even number of electrons was relaxed without spin, and then tested for a lower magnetic state in r²SCAN, but in the hybrids only at saddles with a narrow gap. \"HSE06, relaxed\" is no single point, but has each structure converged again in HSE06. At each charge DFT relaxed starting structures about the site, and for a full shell that stayed there a learned potential proposed more. The lowest form at the site was taken, which needn't be the lowest in the cell. Where hops were searched, it then settled, step by step, into any lower minimum that it reaches with its electrons kept, either over less than 0.2 eV or, if that minimum is no hop away, by a way no higher than its lowest hop. Values are for the settled form unless they say otherwise. H was searched throughout one sphere, of radius 3.5 Å about an O, so its forms lie at different places. At +1 it's a hydroxyl. At −1 it was searched as H⁻ on metal, and separately as a hydroxyl beside two electrons that metals trap within 4.2 Å of the H, and a level takes the lower of those in each method unless it says otherwise. That second search mostly began by drawing two metals together as the O between them made way. It had no learned potential, hops or settling, so how fast its form arises is unknown, and charge 0 wasn't started from it. A formation energy has the Fermi level at the conduction edge, counts O from ½O₂ and H from ½H₂ at rest, and has Kumagai and Oba's correction for a charge's images. A level (q/q′) is the Fermi level at which those charges tie. Levels are counted from the same method's conduction edge in the perfect cell, with its atoms at rest, so a negative one is in the gap and a positive one in the band. That edge is at Γ, from a 2×2×2 mesh. Electrons that spread over more than a quarter of the atoms are the band's, and give no value. Atoms' shares and charges, lengths and harmonic wavenumbers are r²SCAN's. A free energy adds the ideal gas and three modes for each atom that comes or goes, and no other change in the film's vibrations or edges. To see whether the glass itself had relaxed, each full shell's form was undone, with any missing O put back in the best of up to 25 holes. A form one hop away wasn't, and may include such a gain. It's the end of one of the lowest few hops, and others may end lower. In, Ga and Zn count as bonded to O within 2.65, 2.35 and 2.5 Å, and to H within 2.45, 2.2 and 2.25. A bond to O is broken or made if it passes that by 0.15 Å on both sides. Coordinates are in Å from the O, the vacant site, the H or the middle of two H.", "film's_making": "The film is modelled by 8 cubic, periodic and stoichiometric cells of 162 atoms, with no surface and no hydrogen of their own. A learned potential cooled each from a melt, at 30 K/ps from 1,900 to 700 K, at no pressure. Most compositions were cooled more slowly, but those like this one then tend to crystallise. r²SCAN relaxed the cells to zero pressure, though a cube keeps a shear stress of about 1 GPa, and aged them: it put a vacancy (neutral, and +2) or a proton at each O, or a hydride beside each metal atom, relaxed, undid that and relaxed again, and kept any form that was over 0.04 eV lower with no O–O or metal–metal bond. A wider search can still find lower ones. A sputtered or ALD film isn't made so, and its structure may differ.", "known_errors": "At 34 sites r²SCAN's search was repeated with twice the effort and another seed. Of their 60 forms, 49 kept their energy within 0.05 eV. Seven came out lower, by up to 0.4 eV (about 30% of r²SCAN's gap), and four higher, by up to 0.75. Forms in five compositions were relaxed again in cells eight times as large, in r²SCAN at the lower cutoff and with no new search. Some bare vacancies then gave their electrons to the band, and fell by 0.4 to 1.5 eV (30% of r²SCAN's gap or more), so the small cell can hold forms that a film wouldn't. They were all three neutral ones whose filled level lay within 0.3 eV of the conduction edge, three of 13 from there to 0.7, and seven of nine at +1 within 0.6, but none of 13 deeper forms. With electrons kept at the defect, 39 levels moved by 0.05 eV (root mean square; 4% of that gap), and 81 formation energies by 0.06, but 20 others, in which more than five atoms move over 0.5 Å, by 0.18 (15%). At the same structures, 16 r²SCAN levels differed in VASP by 0.04 eV, and 40 formation energies by 0.07 (root mean squares; 3 and 5% of the gap). From each method's conduction edge, 29 levels lay on average 0.57 eV higher in r²SCAN than in the RPA with G₀W₀'s edge, and 0.40 higher in HSE06 (19 and 14% of G₀W₀'s gap). DD-PBE0's and HISS's differed from the RPA's by 2 and 5% of it (root mean squares), though their gaps are 17% wider. Those tests were made before the hydroxyl was searched at −1. With about twice the starts its energy stayed within 0.05 eV at 17 of 24 sites, fell at six, by up to 0.3 eV (about 25% of r²SCAN's gap), and rose at one, by 0.4. A site then also starts from the whole cell's other minima, which lowered about one in eight, by a median of 0.3 eV and up to 1.2. Others may be missed by as much. In cells eight times as large, 20 forms with two electrons trapped beside one H were relaxed again too. Five of the nine whose filled level lay over r²SCAN's conduction edge or within 0.3 eV of it gave them to the band, but none of 11 deeper ones. With their electrons kept, their levels moved by 0.05 eV (root mean square; 3% of r²SCAN's gap). With the hydroxyl, 13 r²SCAN levels differed in VASP by 0.02 eV (2% of the gap), and 11 lay on average 0.57 eV over the RPA's, HSE06's 0.36 over, DD-PBE0's 0.04 under and HISS's 0.06 over (19, 12, 1 and 2% of G₀W₀'s gap). The correction for images puts its whole charge at the H, which by a model of two point charges lowers its level by about 0.02 eV.", "lab_check": "We found no measured thermodynamic level or formation energy of this defect in an amorphous film, so those and their trends with composition are unchecked. r²SCAN and HSE06 make H a shallow donor in crystalline ZnO, In₂O₃ and β-Ga₂O₃, as H or muonium is observed to be, while DD-PBE0 and HISS put its (+1/−1) level 0.3 eV under β-Ga₂O₃'s conduction edge. In dense amorphous InGaZnO₄ each method makes the lowest H⁺ stabler than the lowest H⁻ up to the conduction edge, in all eight cells, and in HSE06 no neutral atom was stable at any of 58 sites, as measured carriers and muons imply. A hydroxyl beside two trapped electrons, which was searched after that check, is stabler than the cell's lowest H⁺ at the edge in one of them in DD-PBE0 and HISS, and in none in r²SCAN or HSE06. With no bar set, H⁻'s filled level there (at the 50 or so sites where it stood out from the valence band) was on average 27% shallower in HSE06 than a measured state that grows with H but may be OH's, and 3 to 6% deeper in HISS and DD-PBE0. Five of hydrogen's harmonic wavenumbers in crystalline ZnO and In₂O₃ were 5.3% from measured ones in r²SCAN (root mean square, with the stretches' anharmonicity taken out), which just misses our bar of 5%. HSE06's gap of amorphous InGaZnO₄ is 21% under measured ones, and DD-PBE0's and HISS's are 8 to 9% over.", "cell": {"atoms": "In18 Ga18 Zn36 O90", "side_Å": 12.73, "film's_density_g/cm³": 5.67}, "site": "cell 8, site 133, an O that was chosen at random, apart from its cell's others", "cell's_gap_eV": {"r²SCAN": 1.32, "HSE06": 2.43, "DD-PBE0": 3.41, "HISS": 3.34, "HSE06, relaxed": 2.46}, "calculated_static_permittivity_in_the_correction": 11.5, "charges": [{"charge": "+1", "starting_structures": "57, of which 13 went to another place or bonding", "hydrogen_is": "a hydroxyl", "hydrogen": [{"nearest_O_Å": 1.008, "next_O_Å": 1.65, "between_those_O_Å": 2.64, "nearest_O's_metals": "Zn at 1.90 Å (4 O), Zn at 2.06 Å (4 O), In at 2.32 Å (6 O)", "Bader_charge_e": 0.64}], "from_the_chosen_site_Å": 3.72, "film's_change": {"furthest_move": "Zn by 1.85 Å", "move_over_0.5_Å": "3 Zn and 3 O", "bonds_broken": "1 In–O and 5 Zn–O", "bonds_made": "1 In–O and 6 Zn–O"}, "atoms_within_3.5_Å_xyz": "H 0.00 0.00 0.00; O 0.98 -0.21 -0.06; O -1.52 0.59 0.19; Zn 1.56 -0.16 -1.87; Zn 2.06 1.07 1.14; Zn -1.09 2.49 0.73; Ga -2.49 -0.57 1.29; In 1.86 -2.13 0.89; O -1.14 -1.94 -1.95; Zn -2.46 1.18 -1.40; O 0.36 1.01 -3.05; O 0.93 2.45 1.94; O 2.26 -0.56 2.30; O -1.59 -0.80 2.82", "H's_wavenumbers_cm⁻¹": [2891, 1139, 1070], "formation_energy_eV": {"r²SCAN": -1.15, "HSE06": -1.03, "DD-PBE0": -0.65, "HISS": -0.76, "HSE06, relaxed": -0.99}, "of_which_the_images'_correction_in_r²SCAN_eV": 0.1}, {"charge": "0", "searched_without": "any start from the hydroxyl beside trapped electrons, which with one electron may be a form too, and the lowest", "starting_structures": "2, of which 1 gave electrons to the conduction band", "hydrogen_is": "H on metal", "hydrogen": [{"nearest_O_Å": 2.31, "its_metals": "Zn at 1.76 Å (4 O)", "Bader_charge_e": -0.15}], "from_the_chosen_site_Å": 2.51, "film's_change": {"furthest_move": "Zn by 0.13 Å"}, "formation_energy_eV": {"r²SCAN": 2.0, "HSE06": 2.32, "DD-PBE0": 2.34, "HISS": 2.43, "HSE06, relaxed": 2.28}}, {"charge": "−1", "searched_as": "H⁻ on metal", "starting_structures": "45, of which 12 went to another place or bonding and 5 gave electrons to the conduction band", "hydrogen_is": "H on metal", "hydrogen": [{"nearest_O_Å": 2.503, "its_metals": "Zn at 1.76 Å (4 O), Zn at 1.77 Å (4 O)", "Bader_charge_e": -0.48}], "from_the_chosen_site_Å": 2.37, "film's_change": {"furthest_move": "Zn by 0.49 Å"}, "atoms_within_3.5_Å_xyz": "H 0.00 0.00 0.00; Zn -0.57 -0.67 1.52; Zn 1.76 -0.11 0.16; Zn 0.55 -1.43 -1.95; O -2.21 0.49 1.08; O 1.66 0.22 -1.89; O 1.36 -0.48 2.14; Zn -1.77 2.00 -0.11; O 1.63 -2.20 -0.49; O 0.10 2.81 -0.40; O -0.89 -2.60 0.98; O -1.66 1.34 -2.04; In 0.40 1.86 -2.34; O -1.30 -1.68 -2.29; O 2.52 1.67 0.87; Zn -2.61 -0.38 -1.80", "H's_wavenumbers_cm⁻¹": [1294, 1145, 579], "highest_filled_Kohn–Sham_level_with_over_8%_on_H,_where_near_or_over_the_valence_edge_eV": {"r²SCAN": -0.68, "HSE06": -1.6, "DD-PBE0": -2.54, "HISS": -2.33, "HSE06, relaxed": -1.68}, "formation_energy_eV": {"r²SCAN": 1.34, "HSE06": 1.17, "DD-PBE0": 0.74, "HISS": 0.8, "HSE06, relaxed": 1.14}, "of_which_the_images'_correction_in_r²SCAN_eV": 0.13, "a_lower_form_one_hop_away": {"hop": "H moves among the metals", "barrier_in_r²SCAN_eV": 0.4, "formation_energy_eV": {"r²SCAN": 0.86, "HSE06": 0.66, "DD-PBE0": 0.19, "HISS": 0.08, "HSE06, relaxed": 0.64}}, "to_add_for_a_free_energy_eV": {"for its H, against 0.05 bar of H₂": {"100 °C": 0.3, "250 °C": 0.42}}}, {"charge": "−1", "searched_as": "a hydroxyl beside two trapped electrons", "starting_structures": "97, of which 51 gave electrons to the conduction band, 7 went to another place or bonding and 6 trapped their charge elsewhere in the film. The structure given was relaxed from a minimum of another search in this cell", "hydrogen_is": "a hydroxyl", "hydrogen": [{"nearest_O_Å": 0.977, "next_O_Å": 2.19, "between_those_O_Å": 3.13, "nearest_O's_metals": "Ga at 2.09 Å (4 O), In at 2.25 Å (6 O), In at 2.28 Å (6 O)", "Bader_charge_e": 0.6}], "trapped_electrons": {"of_the_highest_filled_level": "In with 4 O has 19% (and gains 0.59 e), Ga with 4 O has 18% (and gains 0.47 e)", "closest_of_those_metals": "In–Ga at 2.68 Å, against 3.12 in the perfect film"}, "from_the_chosen_site_Å": 3.48, "film's_change": {"furthest_move": "O by 2.42 Å", "move_over_0.5_Å": "4 O and 1 Zn", "bonds_broken": "1 In–O, 1 Ga–O and 5 Zn–O", "bonds_made": "1 Ga–O and 5 Zn–O"}, "atoms_within_3.5_Å_xyz": "H 0.00 0.00 0.00; O 0.64 0.59 0.44; O -0.87 -1.44 -1.40; Ga 0.43 2.42 -0.55; O 1.08 -2.34 0.89; In 2.57 -0.45 0.93; In -1.03 -2.62 0.43; In 0.32 1.45 2.52; O -0.84 2.69 1.14; O -0.97 2.35 -1.79; O -3.06 0.85 -0.15; Ga 0.09 -1.41 -2.97; In 2.31 1.28 -2.09; O 1.60 -0.16 2.99; O 3.22 -0.40 -1.16; Zn 0.62 -1.89 2.81; O -1.25 -2.09 2.47", "H's_wavenumbers_cm⁻¹": [3543, 876, 670], "trapped_electrons'_Kohn–Sham_level_eV": {"r²SCAN": -0.28, "HSE06": -0.87, "DD-PBE0": -1.74, "HISS": -1.36, "HSE06, relaxed": -0.97}, "formation_energy_eV": {"r²SCAN": 0.43, "HSE06": 0.32, "DD-PBE0": -0.03, "HISS": 0.29, "HSE06, relaxed": 0.28}, "of_which_the_images'_correction_in_r²SCAN_eV": 0.1, "relaxed_at_+1,_in_r²SCAN_at_the_lower_cutoff": {"over_the_form_given_at_+1_eV": 0.9, "film's_furthest_atom_from_its_first_place_Å": 2.37}}], "level_(+1/−1)_from_the_conduction_edge_eV": {"r²SCAN": 0.79, "HSE06": 0.67, "DD-PBE0": 0.31, "HISS": 0.53, "HSE06, relaxed": 0.64}, "that_level_with_each_form_at_−1_eV": {"searched as H⁻ on metal": {"r²SCAN": 1.24, "HSE06": 1.1, "DD-PBE0": 0.69, "HISS": 0.78, "HSE06, relaxed": 1.06}, "searched as a hydroxyl beside two trapped electrons": {"r²SCAN": 0.79, "HSE06": 0.67, "DD-PBE0": 0.31, "HISS": 0.53, "HSE06, relaxed": 0.64}}, "that_level_with_the_lower_forms_one_hop_away_eV": {"r²SCAN": 0.79, "HSE06": 0.67, "DD-PBE0": 0.31, "HISS": 0.42, "HSE06, relaxed": 0.64}, "stable_charge_at_the_conduction_edge,_before_any_hop": {"r²SCAN": "+1", "HSE06": "+1", "DD-PBE0": "+1", "HISS": "+1", "HSE06, relaxed": "+1"}, "those_methods_agree_on_it": true, "notes": ["At charge +1, it settled outside the places or the bonding that were searched, and the values are for where it went.", "At charge +1, the film doesn't go back once the defect is undone, but in r²SCAN stays 0.47 eV over where it began.", "In the second form at −1, in r²SCAN, the highest filled level lies over the conduction edge or within 0.3 eV of it, so in a larger cell the band may take its electrons.", "In the second form at −1, the film doesn't go back once the defect is undone, but in r²SCAN stays 0.34 eV over where it began."], "note_on_the_runs": "A run of rough relaxations has up to four, with the time of all and the steps of the longest.", "run_times": ["rough r²SCAN relaxations of a search, in our DFT code, 34 runs (162 to 163 atoms): 37 to 517 s each on 8 vCPUs (AMD EPYC).", "relaxations with a learned potential, and not DFT, 2 runs (163 atoms): 6 to 7 s each on one shared H100.", "r²SCAN relaxation and single point, in our DFT code, 7 runs (162 to 163 atoms): 175 to 406 s each on 8 vCPUs (AMD EPYC, Intel Xeon).", "single points in HSE06, DD-PBE0, HISS, with the search for lower states, in our DFT code, 4 runs (162 to 163 atoms): 36 to 83 s each on one H200.", "HSE06 relaxation and single point, in our DFT code, 4 runs (162 to 163 atoms): 23 to 43 s each on one H200.", "r²SCAN force constants by finite differences, in our DFT code, 3 runs (163 atoms): 246 to 425 s each on 8 vCPUs (AMD EPYC).", "the molecule H₂ in each method, in our DFT code (2 atoms): 43 s on one H200.", "rough r²SCAN relaxations of a search, in our DFT code, 27 runs (162 to 163 atoms): 109 to 2,355 s each on 4 vCPUs (AMD EPYC, Intel Xeon).", "single points in HSE06, DD-PBE0, HISS, with the search for lower states, in our DFT code (163 atoms): 47 s on one H100.", "HSE06 relaxation and single point, in our DFT code (163 atoms): 25 s on one H100.", "single points in r²SCAN, HSE06, DD-PBE0, HISS, with the search for lower states, in our DFT code (162 atoms): 154 s on one H200.", "single points in HSE06, with the search for lower states, in our DFT code (162 atoms): 38 s on one H200."]}